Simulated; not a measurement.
{"series": "Guests making the same hops into vacancies of amorphous Ru₈₀P₂₀, in which only the guest changes", "guest": "Hf", "host": "amorphous Ru₈₀P₂₀", "what": "One Hf atom on a site of Ru, hopping into a vacancy of that site's element beside it. A real glass needn't diffuse by vacancies, which can close up, above all when it's warm.", "method": "Plane-wave PAW DFT in our DFT code, in neutral cells at the host's own lattice, with a Gaussian smearing of 0.1 eV and no vibrational terms. r²SCAN relaxed the atoms to about 0.025 eV/Å, and ran climbing-image elastic bands to 0.06, at the one k-point (¼, ¼, ¼) and without the program's default test that a top has only one unstable direction. Its energies are single points with a search for lower electronic states, on a shifted 2×2×2 mesh, with a smooth cutoff centred on 510 eV, and are extrapolated to no smearing. PBEsol and RPBE have the same structures, scaled to the host's volume in that functional, with no relaxation or search of their own, so a very low barrier can come out negative. They start from r²SCAN's state, or for a foreign guest from V to Ni afresh, with a moment on it.", "search": "The learned potential PET-MAD-S 1.6 tried 96 random vacancies, each with up to three of its nearest like atoms. 89 stayed open at both ends of a hop with a barrier, and each took its easiest such hop. r²SCAN ran 12 of them for the host's own atom, and these are among those that it confirmed. So they aren't a fair sample of all its sites, and probably favour that atom over a guest. A guest starts from that atom's band. The potential also relaxed three bowed paths for it, and r²SCAN ran the lowest that went another way, if that was about as low. Other neighbours' hops, and the vacancy's way back round the guest, weren't tried.", "definitions": "The substitution energy is that of exchanging a host atom for the guest, with both elements as reservoirs. It and the binding count from any lower state to which the host relaxed once its atom was put back (host_settled_by_eV). A vacancy's formation energy is against its own element too. The binding is positive where the guest makes the vacancy cheaper to form. The barrier is the path's top over its start. The activation over the host's own atom is the guest's barrier, less that atom's on the same hop and less the binding. An element's reference is its crystal, relaxed in each functional: hexagonal close-packed Hf; hexagonal close-packed Ru. A rate is (kT/h) exp(−barrier/kT), with that prefactor assumed, for a guest that is already at the start. It ignores the hop back, and so is no rate of diffusion. Neighbours lie within 0.45 Å of the sum of the two covalent radii. Charges and volumes are Bader's, and are null where the program warned of unstable basins at or beside the guest, and for Be, whose charges proved erratic. Moments are Hirshfeld's, and in a host that is otherwise no magnet a small one on the cell alone may be an artefact. atoms_near lists those within 3.6 Å of the guest, by their x, y and z from it in Å. band is at the one k-point, and gives each image's distance of the guest from its start in Å, and its energy in eV. Of the other bands, an unfinished one was usually stopped as too high, so its top is no saddle, and one to no well ends under 0.05 eV below its top. band's_warnings are the program's own codes. estimated_change_at_a_relaxed_volume_eV comes from the pressures and the bulk modulus, and isn't included in any value.", "lab_check": "This missed its check. In 16 cases in Pd–Cu–Si and Fe–Ni–B glasses, changes between guests in the main method's mean activation over the host's own atom were set against those in measured activation energies of diffusion (as tabulated by Faupel et al., Rev. Mod. Phys., 2003). They were off by a mean of 0.92 eV, or 105% of their measured size, and 20 of the 45 over 0.3 eV had the right sign. No barrier, binding, substitution energy or vacancy's energy was checked by itself.", "known_errors": "Sites differ, and one guest's barriers in one host scatter by a median 60% of their mean. A missed path leaves a barrier too high. Twice as many bowed paths from another seed moved 48 barriers by a mean of 0.000 eV (0.0% of their mean size). Going from the one k-point to the mesh moved 1309 barriers of voids and vacancies by a mean of 0.05 eV (5% of their mean size), and a 3×3×3 mesh then moved 16 voids' barriers by a mean of 0.02 eV (1% of their mean size). VASP's r²SCAN, on the same structures, differed from 23 barriers by a mean of 0.005 eV (0.5% of their mean size). The test of a top's order left 13 voids' barriers unchanged, 12 of them in metallic glasses. Three more, in trial cells of nitrides, gave no comparison, as the repeat found a lower start. No larger cell was tried.", "the_host": {"cells": "3 periodic cells with no surface, chosen from four or five for a low energy and no strong Bragg peak, though so small a cell can be partly ordered or demixed. Learned potentials quenched them from the melt (NEP89, under 1 GPa, at about 2 and 40 K/ps). The learned PET-MAD-S 1.6 annealed each briefly and kept whichever of 500 or more local disturbances, swaps of unlike atoms among them, lowered it, and r²SCAN relaxed it to about zero stress. Such a glass can still settle further, and a deposited film can be more porous, less pure or crystalline.", "atoms_in_a_cell": {"P": 20, "Ru": 80}, "in_r²SCAN_without_spin": {"density_g_cm3": 10.66, "one_cell's_rough_bulk_modulus_GPa": 290, "states_at_the_Fermi_level_per_eV_and_atom": 0.82, "mean_Bader_charges_e": {"P": -0.18, "Ru": 0.04}}}, "over_the_hops": {"on_Ru_sites": {"substitution_energy_eV": {"count": 4, "mean": {"r²SCAN": -1.75, "PBEsol": -1.61, "RPBE": -1.56}, "r²SCAN's_range": [-2.07, -1.35], "r²SCAN's_standard_error": 0.15, "methods'_agreement_beyond_0.05_eV": {"on_each_member's_sign": {"agree": 4, "disagree": 0}, "on_each_pair's_order": {"agree": 6, "disagree": 0}}}, "binding_to_the_vacancy_eV": {"count": 3, "mean": {"r²SCAN": 0.29, "PBEsol": 0.34, "RPBE": 0.28}, "r²SCAN's_range": [0.18, 0.41], "r²SCAN's_standard_error": 0.07, "methods'_agreement_beyond_0.05_eV": {"on_each_member's_sign": {"agree": 3, "disagree": 0}, "on_each_pair's_order": {"agree": 3, "disagree": 0}}}, "barrier_eV": {"count": 3, "mean": {"r²SCAN": 0.55, "PBEsol": 0.48, "RPBE": 0.5}, "r²SCAN's_range": [0.26, 0.92], "r²SCAN's_standard_error": 0.2, "methods'_agreement_beyond_0.05_eV": {"on_each_member's_sign": {"agree": 3, "disagree": 0}, "on_each_pair's_order": {"agree": 3, "disagree": 0}}}, "activation_over_the_host's_own_atom_eV": {"count": 3, "mean": {"r²SCAN": -0.86, "PBEsol": -0.98, "RPBE": -0.84}, "r²SCAN's_range": [0.07], "r²SCAN's_standard_error": 0.48, "methods'_agreement_beyond_0.05_eV": {"on_each_member's_sign": {"agree": 2, "disagree": 0, "too_close_to_tell": 1}, "on_each_pair's_order": {"agree": 3, "disagree": 0}}}}}, "hops": [{"hop": 1, "cell": 1, "between_sites_of": "Ru", "doubts": ["Some of these results are doubtful; see the notes after them."], "barrier_eV": {"r²SCAN": 0.47, "PBEsol": 0.4, "RPBE": 0.37}, "end_over_start_eV": {"r²SCAN": 0.47, "PBEsol": 0.4, "RPBE": 0.37}, "substitution_energy_eV": {"r²SCAN": -1.75, "PBEsol": -1.56, "RPBE": -1.53}, "binding_to_the_vacancy_eV": {"r²SCAN": 0.3, "PBEsol": 0.33, "RPBE": 0.28}, "activation_over_the_host's_own_atom_eV": {"PBEsol": -1.71, "RPBE": -1.48}, "barrier_of_the_host's_own_atom_eV": {"PBEsol": 1.78, "RPBE": 1.57}, "vacancy's_formation_energy_with_no_guest_eV": {"r²SCAN": 1.56, "PBEsol": 1.79}, "log10_of_the_hop's_rate_per_s": {"100 °C": {"r²SCAN": 6.5, "PBEsol": 7.5, "RPBE": 7.9, "spread": 1.4}, "400 °C": {"r²SCAN": 9.6, "PBEsol": 10.1, "RPBE": 10.4, "spread": 0.8}}, "in_r²SCAN": {"with_no_vacancy": {"distance_from_the_site_Å": 0.2, "neighbours": {"P": {"count": 1, "shortest_Å": 2.63, "mean_Å": 2.63}, "Ru": {"count": 12, "shortest_Å": 2.65, "mean_Å": 2.89}}, "volume_Å³": 11.8, "moment_μB": 0.0}, "at_the_start": {"neighbours": {"P": {"count": 2, "shortest_Å": 2.68, "mean_Å": 2.95}, "Ru": {"count": 11, "shortest_Å": 2.63, "mean_Å": 2.89}}, "charge_e": 1.68, "volume_Å³": 12.4, "moment_μB": 0.0, "atoms_near": "Ru 1.39 0.30 2.21; Ru -0.93 1.88 -1.60; Ru -1.92 1.61 0.86; Ru 1.77 -1.96 0.27; P 0.59 -1.87 -1.83; Ru -0.72 -2.61 0.83; Ru -1.38 -0.67 -2.38; Ru -2.74 -0.99 0.11; Ru 2.88 0.70 -0.12; Ru -1.36 -0.29 2.66; Ru 1.39 1.65 -2.21; P -0.16 1.97 2.54"}, "at_the_top": {"neighbours": {"P": {"count": 2, "shortest_Å": 2.63, "mean_Å": 2.65}, "Ru": {"count": 10, "shortest_Å": 2.61, "mean_Å": 2.83}}, "charge_e": 1.66, "volume_Å³": 12.4, "moment_μB": 0.0, "atoms_near": "Ru -1.74 -0.05 -1.95; P 0.48 2.58 0.16; Ru 2.25 -1.38 -0.26; P -1.08 -0.17 2.44; Ru 0.42 -1.82 1.94; Ru -2.67 -0.47 0.53; Ru 0.94 -0.36 -2.63; Ru 2.38 1.35 -0.67; Ru -1.95 2.13 -0.19; Ru 2.16 0.38 1.91; Ru -0.20 2.01 2.27; Ru 0.10 2.19 -2.14"}, "moving_most_across_the_top": "Ru, 6.3 Å from the guest", "at_the_end": {"neighbours": {"P": {"count": 2, "shortest_Å": 2.63, "mean_Å": 2.65}, "Ru": {"count": 10, "shortest_Å": 2.61, "mean_Å": 2.83}}, "charge_e": 1.66, "volume_Å³": 12.4, "moment_μB": 0.0}, "jump_Å": 2.2, "neighbours_left_behind": 7, "other_atoms_that_moved_over_1_Å": [], "band": [[0.0, 0.0], [0.2, 0.19], [0.3, 0.18], [0.5, 0.08], [1.0, 0.31], [1.9, 0.07], [2.2, 0.07], [2.2, 0.26], [2.2, 0.56]], "band's_warnings": ["barrier_unreliable", "neb_end_point"], "moved_with_spin": false, "rise_in_the_cell's_pressure_from_start_to_top_GPa": 0.11, "estimated_change_at_a_relaxed_volume_eV": {"barrier": 0.0}}, "notes_on_the_results": {"doubts": ["The motion across the top is chiefly that of other atoms, so the barrier of the hopping atom's own step may differ.", "The end lies under 0.05 eV below the top, on the band or in the single points, so the guest may fall straight back."]}}, {"hop": 2, "cell": 1, "between_sites_of": "Ru", "no_barrier": "The guest hardly rests at its start, as its path rises by under 0.05 eV, on the band or in the single points.", "no_binding": "The pair falls from its start with hardly any barrier, so that is no resting place.", "substitution_energy_eV": {"r²SCAN": -1.85, "PBEsol": -1.68, "RPBE": -1.63}, "barrier_of_the_host's_own_atom_eV": {"r²SCAN": 0.57, "PBEsol": 0.5, "RPBE": 0.5}, "vacancy's_formation_energy_with_no_guest_eV": {"r²SCAN": 1.53, "PBEsol": 1.74, "RPBE": 1.46}, "in_r²SCAN": {"with_no_vacancy": {"distance_from_the_site_Å": 0.1, "neighbours": {"P": {"count": 1, "shortest_Å": 3.24, "mean_Å": 3.24}, "Ru": {"count": 13, "shortest_Å": 2.65, "mean_Å": 2.93}}, "charge_e": 1.66, "volume_Å³": 12.2, "moment_μB": 0.0}, "at_the_start": {"neighbours": {"P": {"count": 1, "shortest_Å": 2.82, "mean_Å": 2.82}, "Ru": {"count": 12, "shortest_Å": 2.66, "mean_Å": 3.01}}, "charge_e": 1.74, "volume_Å³": 13.5, "moment_μB": 0.0, "cell's_moment_μB": 0.7, "atoms_near": "Ru -0.40 1.71 -2.00; Ru 0.19 -1.93 1.89; Ru 1.12 0.56 2.43; Ru -1.15 -2.45 -0.59; P 0.97 -0.08 -2.65; Ru -2.34 1.71 -0.08; Ru -2.25 -0.17 -1.85; Ru 1.27 2.68 -0.06; Ru -1.56 -0.16 2.63; Ru -0.83 2.31 1.85; Ru 1.18 -2.20 -2.02; P 0.93 -3.35 0.11; Ru -3.45 -0.50 0.65; Ru 3.04 -1.03 1.62"}}}, {"hop": 3, "cell": 2, "between_sites_of": "Ru", "barrier_eV": {"r²SCAN": 0.92, "PBEsol": 0.81, "RPBE": 0.86}, "end_over_start_eV": {"r²SCAN": 0.73, "RPBE": 0.72}, "substitution_energy_eV": {"r²SCAN": -2.07, "PBEsol": -1.97, "RPBE": -1.88}, "binding_to_the_vacancy_eV": {"r²SCAN": 0.18, "PBEsol": 0.2, "RPBE": 0.17}, "activation_over_the_host's_own_atom_eV": {"r²SCAN": 0.07, "PBEsol": -0.05, "RPBE": 0.07}, "barrier_of_the_host's_own_atom_eV": {"r²SCAN": 0.67, "PBEsol": 0.65, "RPBE": 0.62}, "vacancy's_formation_energy_with_no_guest_eV": {"r²SCAN": 1.16, "PBEsol": 1.36, "RPBE": 1.12}, "log10_of_the_hop's_rate_per_s": {"100 °C": {"r²SCAN": 0.5, "PBEsol": 2.0, "RPBE": 1.3}, "400 °C": {"r²SCAN": 6.3, "PBEsol": 7.1, "RPBE": 6.7, "spread": 0.8}}, "in_r²SCAN": {"with_no_vacancy": {"distance_from_the_site_Å": 0.2, "neighbours": {"P": {"count": 2, "shortest_Å": 2.63, "mean_Å": 2.74}, "Ru": {"count": 12, "shortest_Å": 2.65, "mean_Å": 2.9}}, "charge_e": 1.71, "volume_Å³": 12.0, "moment_μB": 0.0}, "at_the_start": {"neighbours": {"P": {"count": 2, "shortest_Å": 2.68, "mean_Å": 2.78}, "Ru": {"count": 12, "shortest_Å": 2.68, "mean_Å": 2.98}}, "charge_e": 1.71, "volume_Å³": 12.8, "moment_μB": 0.0, "atoms_near": "Ru -1.60 -1.89 1.03; P 1.20 2.39 0.14; Ru -2.15 1.22 -1.12; Ru 2.77 0.07 0.22; Ru 1.35 -2.18 1.14; Ru -0.04 -2.46 -1.39; P -2.40 -1.20 -1.04; Ru 1.14 1.41 2.28; Ru -0.90 -0.44 -2.75; Ru -0.95 2.67 0.88; Ru -0.50 -0.64 2.98; Ru -2.75 0.69 1.39; Ru -0.25 2.04 -2.58; P -1.11 1.54 2.96; Ru 2.24 2.16 -1.78"}, "at_the_top": {"neighbours": {"P": {"count": 3, "shortest_Å": 2.73, "mean_Å": 2.83}, "Ru": {"count": 11, "shortest_Å": 2.46, "mean_Å": 3.0}}, "volume_Å³": 12.7, "moment_μB": 0.0, "atoms_near": "Ru 1.82 0.67 1.52; Ru -1.99 -0.08 -1.63; Ru -1.60 -2.13 0.20; P -0.33 2.50 1.04; P -0.10 -1.38 -2.39; Ru 0.57 1.03 -2.56; Ru 0.25 -1.60 2.34; P 0.96 -2.84 0.39; Ru 2.77 0.76 -1.04; Ru -1.33 2.47 -1.26; Ru 1.29 2.75 -0.49; Ru -2.52 -0.80 2.23; Ru -3.12 1.48 0.27; Ru 1.89 -2.32 -1.84; P -3.48 -0.83 0.01"}, "moving_most_across_the_top": "the guest", "at_the_end": {"neighbours": {"P": {"count": 3, "shortest_Å": 2.66, "mean_Å": 2.77}, "Ru": {"count": 10, "shortest_Å": 2.47, "mean_Å": 2.93}}, "volume_Å³": 12.6, "moment_μB": 0.0}, "jump_Å": 2.08, "neighbours_left_behind": 7, "other_atoms_that_moved_over_1_Å": [], "band": [[0.0, 0.0], [0.1, 0.07], [0.5, 0.31], [0.9, 0.5], [1.3, 0.66], [1.7], [2.0, 0.72], [2.1, 0.69]], "moved_with_spin": false, "rise_in_the_cell's_pressure_from_start_to_top_GPa": -0.39, "estimated_change_at_a_relaxed_volume_eV": {"barrier": -0.01}}}, {"hop": 4, "cell": 3, "between_sites_of": "Ru", "barrier_eV": {"r²SCAN": 0.26, "PBEsol": 0.24, "RPBE": 0.26}, "end_over_start_eV": {"r²SCAN": -0.96, "PBEsol": -1.06, "RPBE": -0.9}, "substitution_energy_eV": {"r²SCAN": -1.35, "PBEsol": -1.23, "RPBE": -1.18}, "binding_to_the_vacancy_eV": {"r²SCAN": 0.41, "PBEsol": 0.5, "RPBE": 0.39}, "activation_over_the_host's_own_atom_eV": {"r²SCAN": -1.15, "PBEsol": -1.17, "RPBE": -1.1}, "barrier_of_the_host's_own_atom_eV": {"r²SCAN": 1.0, "PBEsol": 0.92, "RPBE": 0.97}, "vacancy's_formation_energy_with_no_guest_eV": {"r²SCAN": 1.51, "PBEsol": 1.84, "RPBE": 1.46}, "log10_of_the_hop's_rate_per_s": {"100 °C": {"r²SCAN": 9.4, "PBEsol": 9.6, "RPBE": 9.3, "spread": 0.3}, "400 °C": {"r²SCAN": 11.2, "PBEsol": 11.3, "RPBE": 11.2, "spread": 0.1}}, "in_r²SCAN": {"with_no_vacancy": {"distance_from_the_site_Å": 0.1, "neighbours": {"P": {"count": 2, "shortest_Å": 2.64, "mean_Å": 2.83}, "Ru": {"count": 13, "shortest_Å": 2.57, "mean_Å": 2.93}}, "charge_e": 1.66, "volume_Å³": 11.7, "moment_μB": 0.0}, "at_the_start": {"neighbours": {"P": {"count": 2, "shortest_Å": 2.67, "mean_Å": 2.7}, "Ru": {"count": 11, "shortest_Å": 2.57, "mean_Å": 2.93}}, "charge_e": 1.7, "volume_Å³": 12.6, "moment_μB": 0.0, "atoms_near": "Ru -1.04 2.33 -0.35; Ru -0.71 -0.87 -2.38; Ru -0.71 -0.50 2.52; P 1.63 -1.04 1.84; Ru 1.33 -2.17 -0.90; P -2.33 0.44 -1.34; Ru 1.80 2.22 -0.20; Ru -2.77 0.47 0.87; Ru 0.53 1.57 -2.49; Ru 2.66 0.16 -1.43; Ru 1.61 1.29 2.38; Ru -1.15 2.06 2.26; Ru 0.29 -2.90 1.76"}, "at_the_top": {"neighbours": {"P": {"count": 2, "shortest_Å": 2.66, "mean_Å": 2.71}, "Ru": {"count": 12, "shortest_Å": 2.56, "mean_Å": 3.12}}, "charge_e": 1.72, "volume_Å³": 12.9, "moment_μB": 0.0, "atoms_near": "Ru -0.23 -0.30 -2.53; Ru -0.13 0.17 2.55; P -1.91 1.13 -1.46; Ru 2.01 -1.43 -1.03; Ru -2.30 1.14 0.80; Ru -0.39 2.68 -0.38; P 2.16 -0.29 1.68; Ru 0.97 -2.23 1.68; Ru 1.11 1.96 -2.49; Ru -2.47 -0.98 2.21; P 0.51 -2.48 -2.44; Ru -1.62 -2.69 -1.69; Ru -0.68 2.75 2.20"}, "moving_most_across_the_top": "the guest", "at_the_end": {"neighbours": {"P": {"count": 3, "shortest_Å": 2.81, "mean_Å": 2.95}, "Ru": {"count": 12, "shortest_Å": 2.63, "mean_Å": 2.9}}, "charge_e": 1.72, "volume_Å³": 11.8, "moment_μB": 0.0}, "jump_Å": 2.07, "neighbours_left_behind": 5, "other_atoms_that_moved_over_1_Å": [], "band": [[0.0, 0.0], [0.1, 0.03], [0.1, 0.02], [0.2, -0.03], [0.9, 0.09], [1.4, -0.27], [1.9, -0.83], [2.0, -1.03], [2.0, -1.01], [2.1, -0.97], [2.1, -0.98]], "band's_warnings": ["neb_end_point"], "moved_with_spin": false, "rise_in_the_cell's_pressure_from_start_to_top_GPa": -0.1, "estimated_change_at_a_relaxed_volume_eV": {"barrier": 0.0}}}], "run_times": ["r²SCAN relaxations and elastic bands in our DFT code, for a hop into a vacancy, 4 runs (99 atoms): 25 to 40 s each on one H200.", "searches for lower electronic states, and single points in r²SCAN, PBEsol and RPBE, in our DFT code, 6 runs (99 to 100 atoms): 35 to 132 s each on one H200.", "a search for paths on the learned potential PET-MAD-S 1.6, 4 runs (99 atoms): 43 to 839 s each on 4 vCPUs (AMD EPYC, Intel Xeon).", "r²SCAN relaxations and elastic bands in our DFT code, for a hop into a vacancy, 4 runs (99 atoms): 25 to 42 s each on one H100.", "searches for lower electronic states, and single points in r²SCAN, PBEsol and RPBE, in our DFT code, 9 runs (99 to 100 atoms): 34 to 112 s each on one H100.", "r²SCAN relaxations in our DFT code, of a guest on the host's site, 4 runs (100 atoms): 164 to 291 s each on 8 vCPUs (AMD EPYC 9755).", "r²SCAN relaxation of an element's crystal in our DFT code, 2 runs (2 atoms): 12 to 15 s each on 8 vCPUs (AMD EPYC).", "PBEsol relaxation of an element's crystal in our DFT code, 2 runs (2 atoms): 9 to 10 s each on 8 vCPUs (AMD EPYC).", "RPBE relaxation of an element's crystal in our DFT code, 2 runs (2 atoms): 8 to 11 s each on 8 vCPUs (AMD EPYC)."]}